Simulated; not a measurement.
{"formula": "Nb4W3", "space_group": "Cm", "property": "optical response and colour of a metal", "method": {"name": "r²SCAN", "program": "dft", "known_error": "In our tests on 21 metals, its reflectance near 633 nm missed the measured one by 4 percentage points in the median, but by 19 to 28 in copper, TiN and AuAl₂, and in an earlier test by 38 in VN."}, "notes": ["The spectrum is that of independent particles, without local fields or spin–orbit coupling. The free electrons' damping isn't calculated, but taken as 0.1 eV. The transitions between bands are smeared by 0.1 eV, and their lifetimes, which would smooth peaks and dips, are left out.", "A reflectance is a flat surface's at normal incidence, and the colour is that of its mirror reflection in daylight. They and ε are means over polarisations. The film is free-standing and has that mean ε, and the sunlight is AM1.5G. The sphere is far smaller than the wavelength, and a value for a range is a mean over photon energy.", "The lowest plasmon is taken as the first energy at which ε₁ rises through zero with an ε₂ under 2, or under 5 if that zero is sharp. The strongest peak of energy loss can lie far higher. Over 8 eV ε₁ often grazes zero, so the plasmon can be many eV wide, and another zero could have counted. Its energy hasn't been tested against measurement."], "caution": "The crystal's structure or ground state is in some doubt; see the notes after the results.", "values": {"unscreened_plasma_energy_of_free_electrons_eV": 6.74, "least_unscreened_plasma_energy_over_polarisations_eV": 6.05, "polarisation_of_plasmon_and_onset": "in the direction in which the crystal conducts best", "lowest_plasmon_eV": 14.35, "interband_onset_eV": null, "reflectance_percent": {"450 nm": 55, "550 nm": 57, "633 nm": 59, "650 nm": 60}, "permittivity_at_633_nm": {"ε1": -3.2, "ε2": 24}, "interband_ε2": {"0.5 eV": 100, "0.75 eV": 43, "1 eV": 29, "1.25 eV": 23, "1.5 eV": 23, "2 eV": 23, "3 eV": 21, "5 eV": 26}, "plasmonic_quality_−ε1/ε2_at_633_nm": 0.13, "colour_CIELAB": {"L*": 80, "a*": 1, "b*": 2, "C*": 2}, "sunlight_absorbed_by_an_opaque_piece_percent": 33, "daylight_through_a_10_nm_film_percent": 19, "width_of_hyperbolic_range_eV": 0.0, "absorption_of_a_small_sphere_in_water_um2_per_um3": {"400 to 700 nm": 12, "700 to 1350 nm": 4.3}, "mean_interband_ε2_from_800_to_2500_nm": 37}, "structure": {"cell": {"a": 10.279, "b": 3.221, "c": 7.247, "beta": 98.08}, "sites": [["Nb", "2a", 0, 0, 0], ["Nb", "2a", 0.1406, 0, 0.4319], ["Nb", "2a", 0.2832, 0, 0.8513], ["Nb", "2a", 0.7174, 0, 0.1462], ["W", "2a", 0.4261, 0, 0.2905], ["W", "2a", 0.5679, 0, 0.7114], ["W", "2a", 0.8611, 0, 0.5706]], "relaxed_in": "r²SCAN", "starting_structure": "a calculated one from the Alexandria database"}, "ground_state": {"method": "r²SCAN", "program": "dft", "energy_above_hull_meV_per_atom": 15, "magnetic_order": "none"}, "notes_on_the_results": {"notes": ["The free electrons' plasma energy is 6.74 eV (7.6 along b, 6.5 at 10° from c and 6.0 nearly perpendicular to the bc plane). The plasmon is given for light polarised in the direction in which the crystal conducts best. That polarisation's ε₁ first rises through zero at 2.56 eV, but with an ε₂ of 21 that is too damped to count as a plasmon. The lowest zero that is sharp, or has little loss, is the plasmon at 14.35 eV.", "Up to 8 eV, the mean ε₂ of the transitions between bands has a local peak of 26 at 5.0 eV. For light polarised in the direction in which the crystal conducts best, the ε₂ of the transitions between bands is already over 1 at 0.3 eV, the lowest energy that is looked at, so no onset is given. A clear window, in which it stays under 1 just above the plasmon, is looked for only where the plasmon lies under 5 eV.", "Between 0.5 and 5 eV, a small sphere of it in water absorbs with its most prominent peak at 3.80 eV, where its cross-section for each volume is 27 μm² per μm³ and ε is 0.74 + 14i for the polarisation that absorbs most. The sphere's plasmon needs ε₁ near −3.5 and a small ε₂.", "From 2.57 eV to 2.81 eV, ε₁ is negative for one polarisation and positive for another. But to count as hyperbolic it has to be larger in size than ε₂ in both, and no such range is 0.05 eV wide. Within that stretch it comes nearest at 2.75 eV, where ε is −0.46 + 22i along c and 0.41 + 22i along b.", "The remaining notes are on the crystal's structure and ground state.", "Another structure of this formula, one from OQMD in space group R-3m, lies 9 meV per atom below the crystal."]}, "run_times": {"this_property": ["r²SCAN single point with independent-particle optics (7 atoms, 540 k-points, 270-point k-mesh for the optics, 120 bands, k·p interpolation between the k-points): 2.6 min on 4 vCPUs (AMD EPYC)."]}}